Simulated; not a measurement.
{"formula": "AgZnGaS3", "space_group": "Cm", "property": "point defect", "of": {"defect": "Ag vacancy"}, "method": {"name": "DD-RSH-CAM supercell at one k-point, with the atoms held where r²SCAN left them after a search in PBEsol, and corrected for its size", "program": "VASP 6.6.1, with our DFT code for the band gap and the permittivities, and pydefect 0.10.1 for the correction"}, "notes": ["Charges from +1 to −1 were calculated, in a supercell of 48 atoms whose images lie 9.5 Å apart. There, at one mean-value k-point, away from Γ, VASP relaxed seven defect structures with PBEsol, and then, with r²SCAN, the best at each charge that the defect held. A relaxation stops, often at its first step in the second functional, once it is predicted to gain under 4 meV more in the first or 8 meV in the second, and that gain is counted. One that runs out of steps may have up to 50 meV left. The size correction (after Kumagai and Oba) uses a static permittivity of 8.6 to 9.4 by axis.", "VASP then ran DD-RSH-CAM on four of the defect's structures and on the perfect cell, with the atoms held. Those are the states that were stable in r²SCAN or might become so, and the hybrid hasn't tested any other charge. The valence-band top is the perfect cell's highest level, moved by r²SCAN's step from its k-point to the true top, and the gap of 2.5 eV is DD-RSH-CAM's by our DFT code. DD-RSH-CAM's share of exact exchange falls from 100% at short range to 17% at long range, which is the inverse of the crystal's electronic permittivity, and is half way between at 0.4 Å.", "The remaining notes are on the crystal's structure and ground state.", "r²SCAN puts Cu's and Ag's filled d levels too high, so such a compound's gap is typically 0.6 to 1.1 eV too narrow, and can close."], "caution": "Some of these results are doubtful; see the notes after them.", "structure": {"cell": {"a": 12.933, "b": 3.798, "c": 5.666, "beta": 115.86}, "sites": [["Ag", "2a", 0, 0, 0], ["Zn", "2a", 0.3326, 0, 0.3155], ["Ga", "2a", 0.6638, 0, 0.6643], ["S", "2a", 0.1777, 0, 0.4378], ["S", "2a", 0.4986, 0, 0.6981], ["S", "2a", 0.8182, 0, 0.0662]], "relaxed_in": "r²SCAN", "starting_structure": "a calculated one, made by putting other elements into a structure from the Materials Project or the Crystallography Open Database and relaxing it with the learned potential PET-OMat"}, "values": {"host_band_gap_eV": 2.45, "stable_charges": [1, -1], "further_charges_may_be_stable": true, "transition_levels": [{"charges": "+1/-1", "above_valence_band_eV": 0.45, "below_conduction_band_eV": 2.01}]}, "ground_state": {"method": "r²SCAN", "program": "our DFT code", "energy_above_hull_meV_per_atom": 22, "magnetic_order": "none"}, "notes_on_the_results": {"notes": ["As the Fermi level rises through the gap, the defect's charge goes from +1 to −1. (+1/−1) lies 0.45 eV above the valence-band top and 2.01 eV below the conduction-band bottom. It takes more than one electron at once, but there the charge 0 lies 0.07 eV higher, so near that a negative U isn't shown.", "Counting from the valence-band top, the study from r²SCAN's energies, in HSE06's gap of 1.9 eV, has (0/−1) not settled.", "At a charge of −1, its 4 nearest S (at first 2.55 Å away) move about 0.1 Å inwards. At a charge of +1, its 4 nearest S (at first 2.55 Å away) move by 0.1 to 0.5 Å inwards, and two S have formed a bond of 2.13 Å."], "on_the_method": {"known_error": "This sort of defect wasn't checked systematically, but donors' levels deeper than 0.1 eV were 0.4 eV from measured ones on average, and anion vacancies' 0.2 eV."}}, "run_times": {"this_property": ["Our DFT code, r²SCAN DFPT permittivity and Born charges with their ground state (6 atoms, 200 k-points, 1,372-point k-mesh for the density and further k-points of its own for the field's response): 51 s on 16 vCPUs (AMD EPYC).", "Our DFT code, RPA@r²SCAN dielectric matrix at one q-point with its ground state (6 atoms, 6 k-points, 1,124 empty bands, 150 eV screening cutoff): 25 s on 16 vCPUs (Intel Xeon).", "Our DFT code, DD-RSH-CAM single point (6 atoms, 135 k-points): 2.5 min on 16 vCPUs (Intel Xeon).", "Our DFT code, DD-RSH-CAM's screened stand-in single point with band energies (6 atoms, 135 k-points, bands at 1 k-point): 59 s on 16 vCPUs (Intel Xeon).", "Our DFT code, r²SCAN single point (6 atoms, 64 k-points): 4 s on 4 vCPUs (AMD EPYC 9R45).", "Our DFT code, HSE06 single point with band energies (6 atoms, 135 k-points, bands at 1 k-point): 69 s on 16 vCPUs (Intel Xeon).", "Our DFT code, r²SCAN single point with band energies (6 atoms, 135 k-points, bands at 4 k-points): 13 s on 4 vCPUs (Intel Xeon).", "Our DFT code, r²SCAN DFPT Γ-point phonons, permittivity and Born charges with their ground state (6 atoms, 200 k-points, 1,372-point k-mesh for the density and further k-points of its own for the field's response): 49 s on 16 vCPUs (AMD EPYC).", "pydefect, finite-size charge corrections, 15 runs: 2 to 3 s each on 4 vCPUs, summing to 33 s.", "Its runs, timed or not, include those on the perfect crystal, and the semilocal search for the defect's structures."]}}